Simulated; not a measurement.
{"material": "A free film of polar orthorhombic (Pca2₁) Hf0.5Zr0.5O2 with (101) faces, 8 layers of cations thick, at -3% biaxial strain, bare", "series": ["A free film of polar orthorhombic (Pca2₁) Hf0.5Zr0.5O2 with (101) faces, 8 layers of cations thick, bare. What changes is the strain.", "A free film of a compound in the phase polar orthorhombic (Pca2₁) with (101) faces, 8 layers of cations thick, at -3% biaxial strain, bare. What changes is the compound.", "A free film of Hf0.5Zr0.5O2 with faces that come from the fluorite cube's {110}, 8 layers of cations thick, at -3% biaxial strain, bare. What changes is the phase and its face.", "A free film of polar orthorhombic (Pca2₁) Hf0.5Zr0.5O2 with (101) faces, 8 layers of cations thick, at -3% biaxial strain. What changes is what cancels the polarisation's bound charge."], "method": "Plane-wave PAW DFT in VASP 6.6.1, with static nuclei and a 600 eV cutoff, on a neutral periodic film of Zr8Hf8O32 with 14 Å of vacuum and a dipole correction. It was cut from the crystal's r²SCAN+rVV10 structure (indexed on a cell of 5.248, 5.039 and 5.061 Å at 90.0°, 90.2° and 90.0°), with a face of 4.888 × 7.085 Å at 90.0°. Hf and Zr fill alternate planes, which cross the film. Energies are on a 2×1 k-mesh that is shifted off Γ. Levels are on a 2×2 one with Γ, which can miss a band's edge, and so are HSE06's energies, as differences from r²SCAN+rVV10's. One-shot HSE06 is HSE06's energy and levels on r²SCAN+rVV10's orbitals, without self-consistency. There is no vibrational energy, substrate or electrode. The learned potential PET-MAD, with an electrostatic term of ours, relaxed 454 arrangements of a face on 1 cut between the layers of cations, with the inside held, and then 25 whole films. It also relaxed 25 starts made from the forms that like films take at another thickness or strain, in a smaller cell or in a like compound, or from its own with Hf and Zr exchanged. This film comes from such a start. With steps from PET-MAD, r²SCAN+rVV10 relaxed 7 structures, and this is the lowest that keeps the phase. The others ended +0.26, -0.71, -0.72, -0.72, -0.73 and -0.73 eV from it. One that only DFT keeps may have little or no barrier against leaving its phase. No larger cell was searched, and no other phase unless this film or a like one fell into it. Every atom was free, with no symmetry. The other functionals' values are single points on that structure and on its crystal's. Quantum ESPRESSO's are from its version 7.5, on PseudoDojo's norm-conserving files at 90 Ry. By our own marks, a film keeps its phase if at most a twentieth of its middle layers' bonds break, as few are new, and as vectors they lie within 0.35 Å of the crystal's on average. A bond that moves by over 1.2 Å counts as broken.", "known_errors": ["r²SCAN+rVV10's bare surface energies, as means over Wulff shapes, against 17 measured on oxides, nearly all by calorimetry on powders: 28% off on average (our mark is 25%), and 7 are too large in size; the changes between them are 79% off (mark 50%), and 37 of 49 go the right way. This missed our marks. The measurements disagree too: monoclinic ZrO2 has 3.45 J/m² by its heat of solution (Radha et al., 2009), and 1.93 by that of adsorbing water (Drazin and Castro, 2015).", "r²SCAN+rVV10's shifts of the outer atoms, against 18 from diffraction on TiO2, Al2O3, MgO and ZnO: 64% off on average (our mark is 40%), and 12 are too large in size; 16 of 18 have the right sign. This missed our marks.", "The crystals' ionisation energies in HSE06, one-shot or self-consistent, against 9 from photoemission on oxides and GaN: 7% off on average (our mark is 10%), and 3 are too large in size; the changes between them are 71% off (mark 50%), and 24 of 27 go the right way. This missed our marks.", "A search with twice the effort, from another seed, found a lower form, by over 0.02 J/m², in 0 of 40 bare films that keep their phase. The largest gain was 0.00 J/m², or 0% of their mean surface energy.", "The records give the forms so found, but a film with no such start may have missed as much.", "In PBEsol, Quantum ESPRESSO's energies for each area differ from VASP's by 1.1% on average, in 82 of our bare films.", "On average over the 306 of our bare Hf0.5Zr0.5O2 films that had both, one-shot HSE06 differs from self-consistent HSE06 by 0.2% in the energy for each area, +0.05 eV (+0.6%) in the ionisation energy and +0.13 eV (+2.4%) in the gap."], "doubts": ["Some of these results are doubtful; see the notes after them."], "thickness_at_the_crystal's_density_nm": 1.49, "r²SCAN+rVV10_phase": "Of the 81 bonds that its middle has as cut, it has broken 2, and it has made 1 new. As vectors they lie 0.25 Å from the crystal's. The coordination there is 6.5. So it keeps its phase. It is only metastable, as another film that was found lies 0.73 eV a cell (46 meV per cation) lower in r²SCAN+rVV10, at the same lattice. Of the 81 bonds that that one's middle has as cut, it has broken 5, and it has made 2 new. As vectors they lie 0.52 Å from the crystal's. The coordination there is 6.3. So it has left its phase, as it was cut. Of the compound's crystals that we calculated, each turned and strained to fit, the nearest to its middle is non-polar orthorhombic (Pbcn), with the atoms a root-mean-square 0.30 Å off, and the next is tetragonal (P4₂/nmc), at 0.34 Å. That is no close fit.", "energies": {"about": "The film's energy over that of its crystal under the same strain, for the area of its two faces, so it's their mean.", "excess_energy_J_per_m2": {"r²SCAN+rVV10": 2.266, "r²SCAN": 1.983, "PBEsol": 1.89, "LDA": 2.186, "one-shot HSE06": 1.848, "HSE06": 1.842, "PBEsol in Quantum ESPRESSO": 1.893, "spread_as_percent_of_the_main_value": 19}, "the_compound's_usual_phase": "monoclinic (P2₁/c)", "the_film's_energy_over_that_phase's_crystal_meV_per_cation": {"r²SCAN+rVV10": 730.3, "r²SCAN": 681.1, "PBEsol": 635.0, "LDA": 668.7, "one-shot HSE06": 643.8, "HSE06": 642.5}, "its_own_crystal's_part_of_that_meV_per_cation": {"r²SCAN+rVV10": 117.9, "r²SCAN": 145.3, "PBEsol": 124.4, "LDA": 78.1, "one-shot HSE06": 144.4, "HSE06": 144.8}}, "r²SCAN+rVV10_stress": {"about": "The film's stress beyond its crystal's, as the mean of its two faces. It's positive where a face would shrink, and x is along the cell's first axis.", "excess_stress_N_per_m": {"xx": -0.44, "yy": 6.09, "xy": 0.15}, "the_crystal's_own_GPa": {"xx": -13.33, "yy": -12.98, "xy": 0.07}}, "r²SCAN+rVV10_polarisation": {"the_crystal's_bound_charge_by_formal_charges": "0.95 e on each face of the cell (44 μC/cm²), positive on the bottom", "cations'_mean_shift_against_the_anions_along_x_y_and_the_normal_A": {"in_the_crystal": [0.0, -0.218, -0.221], "in_the_film's_middle": [0.011, -0.192, -0.072]}, "about_that_shift": "The film's is the crystal's, plus the mean change in each middle cation's offset from the centre of the 8 anions that are its nearest in the unstrained crystal.", "that_shift_in_the_middle_along_the_crystal's_as_percent_of_it": 60}, "levels_eV": {"the_top's_vacuum_over_the_bottom's": {"r²SCAN+rVV10": 2.49, "r²SCAN": 2.5, "PBEsol": 2.27, "LDA": 2.28, "HSE06": 2.67}, "about_the_edges": "Against the vacuum beside each face. The film's own edges are its last filled and first empty levels, wherever in the film they lie. The crystal's edges are those of the bulk, placed by the mean potential at the middle layers' cations, so they leave out surface states and confinement.", "the_film's_own_edges": {"r²SCAN+rVV10": {"top": {"ionisation_energy": 6.84, "electron_affinity": 4.22}, "bottom": {"ionisation_energy": 4.34, "electron_affinity": 1.72}, "gap": 2.62}, "one-shot HSE06": {"top": {"ionisation_energy": 7.61, "electron_affinity": 3.78}, "bottom": {"ionisation_energy": 5.11, "electron_affinity": 1.29}, "gap": 3.82}, "HSE06": {"top": {"ionisation_energy": 7.57, "electron_affinity": 4.03}, "bottom": {"ionisation_energy": 4.9, "electron_affinity": 1.36}, "gap": 3.54}}, "the_crystal's_edges": {"r²SCAN+rVV10": {"top": {"ionisation_energy": 8.03, "electron_affinity": 3.44}, "bottom": {"ionisation_energy": 5.54, "electron_affinity": 0.95}, "gap": 4.59}, "one-shot HSE06": {"top": {"ionisation_energy": 8.79, "electron_affinity": 2.99}, "bottom": {"ionisation_energy": 6.3, "electron_affinity": 0.49}, "gap": 5.8}, "HSE06": {"top": {"ionisation_energy": 8.83, "electron_affinity": 3.11}, "bottom": {"ionisation_energy": 6.16, "electron_affinity": 0.44}, "gap": 5.72}}}, "r²SCAN+rVV10_structure": {"about": "Coordinations are Hoppe's effective ones, with their weighted bond lengths. An anion's charge is Bader's, with its hydrogens'. A face's anions are those down to 1.2 Å under its outer layer of cations.", "space_group_within_0.05_A": "P1", "its_cut_leaves_two_like_faces": false, "the_crystal": {"coordination": 6.8, "bond_A": 2.118, "bader_charge_e": 2.66, "anions": ["4 O on 3 cations at 2.09 Å, -1.32 e", "4 O on 4 cations at 2.16 Å, -1.34 e"]}, "layers_of_cations_from_the_top": {"coordination": [4.9, 6.2, 6.2, 6.5, 6.6, 6.5, 6.5, 4.7], "bond_A": [2.061, 2.094, 2.105, 2.108, 2.116, 2.097, 2.126, 2.031], "bader_charge_e": [2.59, 2.64, 2.67, 2.67, 2.66, 2.64, 2.64, 2.57]}, "spacings_between_them_A": [1.727, 1.966, 1.972, 1.935, 1.819, 1.805, 1.87], "their_changes_from_the_crystal's_percent": [-7.6, 5.2, 5.5, 3.6, -2.6, -3.4, 0.1], "each_face's_anions_and_any_foreign_ones_inside": {"top": ["2 O on 2 cations at 1.98 Å, -1.23 e", "3 O on 3 cations at 2.10 Å, -1.30 e"], "bottom": ["1 O on 2 cations at 2.02 Å, -1.32 e", "3 O on 3 cations at 2.15 Å, -1.31 e"]}, "cell_A": [[4.888, 0.0, 0.0], [0.0, 7.085, 0.0], [0.0, 0.0, 29.0]], "fractional_positions": {"O": "0.8554 0.9610 0.7585; 0.5390 0.4451 0.7310; 0.0418 0.5775 0.7259; 0.4343 0.9798 0.7141; 0.0364 0.2044 0.6846; 0.9155 0.8351 0.6600; 0.4513 0.7016 0.6581; 0.5216 0.2427 0.6535; 0.9615 0.4731 0.6209; 0.5376 0.9701 0.5927; 0.0624 0.0897 0.5888; 0.4961 0.5043 0.5828; 0.0611 0.7362 0.5552; 0.4694 0.2304 0.5276; 0.9435 0.3474 0.5220; 0.5336 0.7659 0.5182; 0.9411 0.9925 0.4850; 0.5352 0.4950 0.4616; 0.0709 0.6257 0.4603; 0.4465 0.0164 0.4561; 0.0150 0.2566 0.4146; 0.5112 0.2685 0.3966; 0.4411 0.7559 0.3917; 0.9004 0.8975 0.3888; 0.8971 0.5492 0.3714; 0.4109 0.5032 0.3309; 0.1054 0.1505 0.3269; 0.5661 0.0228 0.3260; 0.8549 0.4689 0.2863; 0.0249 0.8133 0.2863; 0.4973 0.7639 0.2605; 0.3200 0.2681 0.2415", "Hf": "0.7085 0.1858 0.7232; 0.2418 0.4607 0.6755; 0.7485 0.7168 0.6013; 0.2584 0.9783 0.5315; 0.7289 0.2328 0.4682; 0.2565 0.5005 0.4053; 0.7199 0.7406 0.3290; 0.2974 0.0183 0.2740", "Zr": "0.7188 0.7395 0.7230; 0.2670 0.9846 0.6516; 0.7287 0.2549 0.5903; 0.2765 0.5157 0.5241; 0.7202 0.7726 0.4540; 0.2617 0.0231 0.3914; 0.7746 0.2953 0.3433; 0.2450 0.5264 0.2693"}}, "notes_on_the_results": {"doubts": ["By formal charges, the crystal's polarisation and any moved ions leave over 11 μC/cm² on each face. So its energy and stress include those of the field and the changed polarisation throughout it, and aren't its faces' own.", "Any faces with which it leaves its phase are passed over, so its faces needn't be those that it has at other thicknesses.", "No barrier towards the lower film was calculated, so this one may only rest on a shoulder on the way there."]}, "run_times": ["a search of the faces with the learned potential PET-MAD, 2 runs (48 atoms): 221 to 407 s each on 16 vCPUs (AMD EPYC).", "relaxations with the learned potential PET-MAD, 4 runs (48 atoms): 84 to 159 s each on 8 vCPUs (AMD EPYC, Intel Xeon).", "a film's PBEsol single point in Quantum ESPRESSO (48 atoms): 376 s on 16 vCPUs (AMD EPYC).", "a crystal's PBEsol single point in Quantum ESPRESSO, 2 runs (12 atoms): 55 to 61 s each on 8 vCPUs (AMD EPYC)."]}